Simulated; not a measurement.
{"formula": "ZrPd7As2", "space_group": "I4/mmm", "property": "plasma frequency and Fermi velocity", "method": {"name": "r²SCAN", "program": "The DFT code and BoltzTraP2 26.3.1", "known_error": "In our tests on 28 metals, its plasma frequencies missed the measured ones by 13% in the median and were mostly too high, most of all in the magnets Fe and FeSn, at 1.7 and 2.6 times the measured."}, "notes": ["BoltzTraP2 interpolated the bands from 918 irreducible k-points. The sums over the Fermi surface are at 300 K, without spin–orbit coupling. The plasma frequency is Drude's, unscreened. All electrons are taken to have one mean free path λ, which isn't calculated. Correlations that make electrons heavier are left out."], "values": {"plasma_frequency_eV": 3.66, "rms_fermi_velocity_1e5_m_per_s": 4.44, "resistivity_times_mean_free_path_1e-16_ohm_m2": 17.3, "lowest_plasma_frequency_eV": 2.89, "highest_plasma_frequency_eV": 3.98, "resistivity_times_mean_free_path_along_best_axis_1e-16_ohm_m2": 14.2, "resistivity_times_mean_free_path_along_worst_axis_1e-16_ohm_m2": 30.6}, "structure": {"cell": {"a": 4.071, "c": 19.907}, "sites": [["Zr", "2a", 0, 0, 0], ["Pd", "2b", 0, 0, 0.5], ["Pd", "4d", 0, 0.5, 0.25], ["Pd", "8g", 0, 0.5, 0.0987], ["As", "4e", 0, 0, 0.3255]], "relaxed_in": "r²SCAN", "starting_structure": "a calculated one from the Alexandria database"}, "ground_state": {"method": "r²SCAN", "program": "dft", "energy_above_hull_meV_per_atom": 12, "magnetic_order": "none"}, "notes_on_the_results": {"notes": ["The plasma frequency is 3.98 eV in the ab plane and 2.89 along c, with a root mean square of 3.66. On their own k-mesh, these sums have 0.43 states per eV and atom at the Fermi level.", "The resistivity times λ is 14.2 × 10⁻¹⁶ Ω m² in the ab plane and 30.6 along c, with a harmonic mean of 17.3."]}, "run_times": {"this_property": ["r²SCAN single point with band energies (10 atoms, 256 k-points, bands at 60 k-points): 18 s on 4 vCPUs (AMD EPYC).", "r²SCAN single point with band energies, 6 runs (10 atoms, 256 k-points): from 7 s (bands at 157 k-points) to 24 s (bands at 918 k-points) on 16 vCPUs (AMD EPYC), summing to 1.8 min.", "BoltzTraP2, band interpolation and Boltzmann transport, 4 runs (10 atoms, 5 bands): from 5 s (60 irreducible k-points) to 8 s (918 irreducible k-points) on 4 vCPUs (AMD EPYC), summing to 23 s.", "Together these used 31 vCPU-minutes."]}}